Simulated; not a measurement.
{"formula": "Pd3AuB", "space_group": "C2/m", "property": "optical response and colour of a metal", "method": {"name": "r²SCAN", "program": "dft", "known_error": "In our tests on 21 metals, its reflectance near 633 nm missed the measured one by 4 percentage points in the median, but by 19 to 28 in copper, TiN and AuAl₂, and in an earlier test by 38 in VN."}, "notes": ["The spectrum is that of independent particles, without local fields or spin–orbit coupling. The free electrons' damping isn't calculated, but taken as 0.1 eV. The transitions between bands are smeared by 0.1 eV, and their lifetimes, which would smooth peaks and dips, are left out.", "A reflectance is a flat surface's at normal incidence, and the colour is that of its mirror reflection in daylight. They and ε are means over polarisations. The film is free-standing and has that mean ε, and the sunlight is AM1.5G. The sphere is far smaller than the wavelength, and a value for a range is a mean over photon energy.", "r²SCAN puts the filled d bands of Au too high, so any transitions from them begin too low, in a true metal by some tenths of an eV.", "The lowest plasmon is taken as the first energy at which ε₁ rises through zero with an ε₂ under 2, or under 5 if that zero is sharp. The strongest peak of energy loss can lie far higher. Over 8 eV ε₁ often grazes zero, so the plasmon can be many eV wide, and another zero could have counted. Its energy hasn't been tested against measurement."], "values": {"unscreened_plasma_energy_of_free_electrons_eV": 5.94, "least_unscreened_plasma_energy_over_polarisations_eV": 5.54, "polarisation_of_plasmon_and_onset": "in the direction in which the crystal conducts best", "lowest_plasmon_eV": 21.49, "interband_onset_eV": null, "reflectance_percent": {"450 nm": 49, "550 nm": 57, "633 nm": 62, "650 nm": 62}, "permittivity_at_633_nm": {"ε1": -6.8, "ε2": 14}, "interband_ε2": {"0.5 eV": 57, "0.75 eV": 42, "1 eV": 28, "1.25 eV": 20, "1.5 eV": 17, "2 eV": 13, "3 eV": 8.5, "5 eV": 7.2}, "plasmonic_quality_−ε1/ε2_at_633_nm": 0.49, "colour_CIELAB": {"L*": 80, "a*": 1, "b*": 8, "C*": 8}, "sunlight_absorbed_by_an_opaque_piece_percent": 34, "daylight_through_a_10_nm_film_percent": 33, "width_of_hyperbolic_range_eV": 0.0, "absorption_of_a_small_sphere_in_water_um2_per_um3": {"400 to 700 nm": 24, "700 to 1350 nm": 5.1}, "mean_interband_ε2_from_800_to_2500_nm": 31}, "structure": {"cell": {"a": 9.714, "b": 5.654, "c": 5.466, "beta": 108.09}, "sites": [["Pd", "4i", 0.0478, 0, 0.2657], ["Pd", "8j", 0.2016, 0.2501, 0.7324], ["Au", "4i", 0.4495, 0, 0.7285], ["B", "4i", 0.168, 0, 0.9986]], "relaxed_in": "r²SCAN", "starting_structure": "a calculated one from the Open Quantum Materials Database"}, "ground_state": {"method": "r²SCAN", "program": "dft", "energy_above_hull_meV_per_atom": 32, "magnetic_order": "none"}, "notes_on_the_results": {"notes": ["The free electrons' plasma energy is 5.94 eV (6.4 at 7° from a, 5.9 along b and 5.5 nearly perpendicular to the ab plane). The plasmon is given for light polarised in the direction in which the crystal conducts best. That polarisation's ε₁ first rises through zero at 3.21 eV, but with an ε₂ of 7.1 that is too damped to count as a plasmon. The lowest zero that is sharp, or has little loss, is the plasmon at 21.49 eV.", "For light polarised in the direction in which the crystal conducts best, the ε₂ of the transitions between bands is already over 1 at 0.3 eV, the lowest energy that is looked at, so no onset is given. A clear window, in which it stays under 1 just above the plasmon, is looked for only where the plasmon lies under 5 eV.", "At 633 nm, by axis, ε is −9.7 + 11i along a, −8.7 + 13i along b and −2.0 + 18i perpendicular to the ab plane. Depending on the polarisation, the reflectance runs from 54 to 67%, a contrast of 12 points by the unrounded values.", "The absorption of a small sphere of it in water has no strong, clear peak between 0.5 and 5 eV, but rises to 57 μm² per μm³ by 5 eV. The sphere's plasmon needs ε₁ near −3.5 and a small ε₂.", "From 3.21 eV to 4.59 eV, ε₁ is negative for one polarisation and positive for another, and that is the widest of several such stretches. But to count as hyperbolic it has to be larger in size than ε₂ in both, and no such range is 0.05 eV wide. Within that stretch it comes nearest at 3.60 eV, where ε is −2.1 + 9.4i perpendicular to the ab plane and 1.2 + 7.7i along b."]}, "run_times": {"this_property": ["r²SCAN single point with independent-particle optics (10 atoms, 448 k-points, 112-point k-mesh for the optics, 153 bands, k·p interpolation between the k-points): 53 s on 16 vCPUs (AMD EPYC)."]}}